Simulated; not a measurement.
{"series": "A metal's adatom takes a ligand from the terrace and desorbs (the metal and its face: Ru on Ru(0001); the element that it takes: O; its other ligands, which are O atoms: 0; the atoms of that element on the cell's terrace: 1)", "what_changes": "the atoms of that element that it already has", "about": "These values are gathered from the members' own records, and the series may have further members that aren't given here. A pair of members is compared in the methods that have both. The methods disagree on it if two put it in opposite orders, each by more than any stated margin, and it's otherwise too close to tell if one is within that margin. Signs are counted likewise. A percentage is null where the mean size is within the margin. Agreement between methods doesn't show that they're right.", "quantities": [{"quantity": "the barrier to the ligand's uptake, from the lowest earlier minimum, in eV", "methods_and_checks": ["Plane-wave PAW DFT on slabs in the DFT code, with no zero-point terms. A learned potential proposed the structures, r²SCAN+rVV10 converged them, and any other method is a single point on those. This sort of step hasn't been checked against measurements. In a related check of 14 measured bonds of H, O, Cl and I atoms to metals, r²SCAN+rVV10 overbound by a mean 12% (28% in the four with a halogen), where RPBE erred by 5%. RPBE has no dispersion term, so can put a state that dispersion binds, as it does a large adsorbed molecule, far too high. The methods' agreement is therefore also counted without it. Each member's path starts from just one arrangement. So a difference of several tenths of an eV, or as much as a barrier itself, may only reflect the side from which the ligand comes, or a missed path."], "members": [{"member": "0", "note": "Its own record lists a doubt. It counts from a form of the surface 0.43 eV below the prepared one. The barrier counts from before a move of 2.4 Å to the path's start, whose own saddle wasn't located. ", "r²SCAN+rVV10": 0.85, "rev-vdW-DF2": 0.81, "RPBE": 0.76}, {"member": "1", "note": "Its own record lists a doubt. Its saddle is very loose, or another motion's. The barrier's saddle is that of the approach across the terrace, with the new bond's atoms still 3.0 Å apart. Its path ends 0.18 eV above the lowest adsorbed product found. The new bond forms over another saddle than the barrier's, which r²SCAN+rVV10 puts at +0.61 eV from the surface before the step.", "r²SCAN+rVV10": 0.78, "rev-vdW-DF2": 0.79, "RPBE": 1.05}, {"member": "2", "note": "Its own record lists a doubt. It counts from a form of the surface 0.15 eV below the prepared one. The barrier counts from before a move of 3.1 Å to the path's start, whose own saddle wasn't located. Its path ends 0.47 eV above the lowest adsorbed product found. ", "rev-vdW-DF2": 1.28, "RPBE": 1.22}, {"member": "3", "note": "Its own record lists a doubt. Its saddle is very loose, or another motion's. It counts from a form of the surface 0.29 eV below the prepared one. One of its adsorbed product's ligands still sits in a hollow of the terrace. The barrier's saddle is that of the approach across the terrace, with the new bond's atoms still 3.5 Å apart. The barrier counts from before a move of 4.1 Å to the path's start, whose own saddle wasn't located. ", "r²SCAN+rVV10": 1.27, "rev-vdW-DF2": 1.14, "RPBE": 1.44}]}, {"quantity": "the reaction energy of the ligand's uptake, to the lowest adsorbed product found, in eV", "methods_and_checks": ["Plane-wave PAW DFT on slabs in the DFT code, with no zero-point terms. A learned potential proposed the structures, r²SCAN+rVV10 converged them, and any other method is a single point on those. This sort of step hasn't been checked against measurements. In a related check of 14 measured bonds of H, O, Cl and I atoms to metals, r²SCAN+rVV10 overbound by a mean 12% (28% in the four with a halogen), where RPBE erred by 5%. RPBE has no dispersion term, so can put a state that dispersion binds, as it does a large adsorbed molecule, far too high. The methods' agreement is therefore also counted without it."], "members": [{"member": "0", "note": "Its own record lists a doubt. It counts from a form of the surface 0.43 eV below the prepared one.", "r²SCAN+rVV10": 0.6, "rev-vdW-DF2": 0.46, "RPBE": 0.11}, {"member": "1", "note": "Its own record lists a doubt.", "r²SCAN+rVV10": 0.34, "rev-vdW-DF2": 0.35, "RPBE": 0.67}, {"member": "2", "note": "Its own record lists a doubt. It counts from a form of the surface 0.15 eV below the prepared one.", "r²SCAN+rVV10": 0.86, "rev-vdW-DF2": 0.79, "RPBE": 0.45}, {"member": "3", "note": "Its own record lists a doubt. It counts from a form of the surface 0.29 eV below the prepared one. One of its adsorbed product's ligands still sits in a hollow of the terrace.", "r²SCAN+rVV10": 1.17, "rev-vdW-DF2": 1.14, "RPBE": 1.45}], "agreement": {"margin": 0.03, "all methods but RPBE": {"on_each_member's_sign": {"agree": 4, "disagree": 0}, "on_each_pair's_order": {"agree": 6, "disagree": 0}}, "all methods": {"on_each_member's_sign": {"agree": 4, "disagree": 0}, "on_each_pair's_order": {"agree": 4, "disagree": 2}}, "rev-vdW-DF2 against r²SCAN+rVV10": {"on_each_member's_sign": {"agree": 4, "disagree": 0}, "on_each_pair's_order": {"agree": 6, "disagree": 0}, "mean_difference": -0.0575, "mean_absolute_difference_as_percent_of_the_mean_size": 8.4, "mean_absolute_difference_in_changes_between_members_as_percent_of_their_mean_size": 17.8}, "RPBE against r²SCAN+rVV10": {"on_each_member's_sign": {"agree": 4, "disagree": 0}, "on_each_pair's_order": {"agree": 4, "disagree": 2}, "mean_difference": -0.0725, "mean_absolute_difference_as_percent_of_the_mean_size": 50.8, "mean_absolute_difference_in_changes_between_members_as_percent_of_their_mean_size": 114.5}}}, {"quantity": "the desorption energy of the lowest adsorbed product found, in eV", "methods_and_checks": ["Plane-wave PAW DFT on slabs in the DFT code, with no zero-point terms. A learned potential proposed the structures, r²SCAN+rVV10 converged them, and any other method is a single point on those. This sort of step hasn't been checked against measurements. In a related check of 14 measured bonds of H, O, Cl and I atoms to metals, r²SCAN+rVV10 overbound by a mean 12% (28% in the four with a halogen), where RPBE erred by 5%. RPBE has no dispersion term, so can put a state that dispersion binds, as it does a large adsorbed molecule, far too high. The methods' agreement is therefore also counted without it."], "members": [{"member": "0", "note": "Its own record lists a doubt.", "r²SCAN+rVV10": 5.3, "rev-vdW-DF2": 5.6, "RPBE": 4.59}, {"member": "1", "note": "Its own record lists a doubt.", "r²SCAN+rVV10": 5.45, "rev-vdW-DF2": 4.97, "RPBE": 3.46}, {"member": "2", "note": "Its own record lists a doubt.", "r²SCAN+rVV10": 5.5, "rev-vdW-DF2": 4.84, "RPBE": 3.46}, {"member": "3", "note": "Its own record lists a doubt. One of its adsorbed product's ligands still sits in a hollow of the terrace.", "r²SCAN+rVV10": 5.35, "rev-vdW-DF2": 4.55, "RPBE": 2.5}], "agreement": {"margin": 0.03, "all methods but RPBE": {"on_each_member's_sign": {"agree": 4, "disagree": 0}, "on_each_pair's_order": {"agree": 2, "disagree": 4}}, "all methods": {"on_each_member's_sign": {"agree": 4, "disagree": 0}, "on_each_pair's_order": {"agree": 2, "disagree": 4}}, "rev-vdW-DF2 against r²SCAN+rVV10": {"on_each_member's_sign": {"agree": 4, "disagree": 0}, "on_each_pair's_order": {"agree": 2, "disagree": 4}, "mean_difference": -0.41, "mean_absolute_difference_as_percent_of_the_mean_size": 10.4, "mean_absolute_difference_in_changes_between_members_as_percent_of_their_mean_size": 497.1}, "RPBE against r²SCAN+rVV10": {"on_each_member's_sign": {"agree": 4, "disagree": 0}, "on_each_pair's_order": {"agree": 2, "disagree": 3, "too_close_to_tell": 1}, "mean_difference": -1.9, "mean_absolute_difference_as_percent_of_the_mean_size": 35.1, "mean_absolute_difference_in_changes_between_members_as_percent_of_their_mean_size": 924.3}}}, {"quantity": "the reaction energy, to the product in the gas, in eV", "methods_and_checks": ["Plane-wave PAW DFT on slabs in the DFT code, with no zero-point terms. A learned potential proposed the structures, r²SCAN+rVV10 converged them, and any other method is a single point on those. This sort of step hasn't been checked against measurements. In a related check of 14 measured bonds of H, O, Cl and I atoms to metals, r²SCAN+rVV10 overbound by a mean 12% (28% in the four with a halogen), where RPBE erred by 5%. RPBE has no dispersion term, so can put a state that dispersion binds, as it does a large adsorbed molecule, far too high. The methods' agreement is therefore also counted without it."], "members": [{"member": "0", "note": "Its own record lists a doubt. It counts from a form of the surface 0.43 eV below the prepared one.", "r²SCAN+rVV10": 5.89, "rev-vdW-DF2": 6.06, "RPBE": 4.7}, {"member": "1", "note": "Its own record lists a doubt.", "r²SCAN+rVV10": 5.79, "rev-vdW-DF2": 5.32, "RPBE": 4.13}, {"member": "2", "note": "Its own record lists a doubt. It counts from a form of the surface 0.15 eV below the prepared one.", "r²SCAN+rVV10": 6.36, "rev-vdW-DF2": 5.63, "RPBE": 3.9}, {"member": "3", "note": "Its own record lists a doubt. It counts from a form of the surface 0.29 eV below the prepared one. One of its adsorbed product's ligands still sits in a hollow of the terrace.", "r²SCAN+rVV10": 6.51, "rev-vdW-DF2": 5.68, "RPBE": 3.95}], "agreement": {"margin": 0.03, "all methods but RPBE": {"on_each_member's_sign": {"agree": 4, "disagree": 0}, "on_each_pair's_order": {"agree": 4, "disagree": 2}}, "all methods": {"on_each_member's_sign": {"agree": 4, "disagree": 0}, "on_each_pair's_order": {"agree": 2, "disagree": 4}}, "rev-vdW-DF2 against r²SCAN+rVV10": {"on_each_member's_sign": {"agree": 4, "disagree": 0}, "on_each_pair's_order": {"agree": 4, "disagree": 2}, "mean_difference": -0.465, "mean_absolute_difference_as_percent_of_the_mean_size": 9.0, "mean_absolute_difference_in_changes_between_members_as_percent_of_their_mean_size": 124.0}, "RPBE against r²SCAN+rVV10": {"on_each_member's_sign": {"agree": 4, "disagree": 0}, "on_each_pair's_order": {"agree": 2, "disagree": 4}, "mean_difference": -1.97, "mean_absolute_difference_as_percent_of_the_mean_size": 32.1, "mean_absolute_difference_in_changes_between_members_as_percent_of_their_mean_size": 186.7}}}]}